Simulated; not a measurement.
{"title": "Selective deposition: the packing of a layer of butanal on bare Pt(111)", "series": [{"series": "Selective deposition: a layer of butanal on each surface", "what_changes": "the surface"}, {"series": "Selective deposition: a layer of each inhibitor on bare Pt(111)", "what_changes": "the inhibitor"}], "layer": "a layer of C₄H₇O from butanal, held by C–Pt and O–Pt bonds", "equation": "butanal → C₄H₇O* + ½ H₂", "notation": "A star marks what is bound to the surface.", "method": {"slab": "The slab was cut from the bulk crystal, with 4 atomic layers. The lowest 2 are held at the bulk's places. Its pattern was then repeated in a wider cell. For this record DFT relaxed all but the 50 held atoms of the slab's 100 (Pt₁₀₀), in a periodic cell of 13.88 by 13.88 Å at 120° (1.67 nm²) that is 27.5 Å high.", "dft": "Plane-wave PAW DFT, with a cutoff of 570 eV (around which the plane waves fade out), a 2×2 mesh of k-points shifted from Γ by 0.5 and 0.5 of a step, Gaussian smearing of 0.2 eV and a dipole correction. Each gas is one molecule in a box, at the same cutoff. Structures were converged on r²SCAN+rVV10's own forces, nearly always to 0.04 eV/Å, and to 0.1 unless a doubt says otherwise, by our optimiser, in which a learned potential only chooses the next point. Each energy is then a single point with a search for lower electronic states, magnetic ones included. The values in optB88-vdW, rev-vdW-DF2 and RPBE are such single points on r²SCAN+rVV10's structures, and not those methods' own minima or saddles. RPBE has no dispersion term, so can put a state that dispersion binds, as it does a large adsorbed molecule, far too high.", "form": "Its form is the product of a first reaction on the clean face: scission of one of its C–H bonds. The hydrogen that it leaves on the face is taken to go as H₂, with no barrier calculated. The fragment may well go on to lose more, which this layer leaves out.", "search": "Molecules were added one at a time, from 981 starts in all, which the potential PET-MAD (PET-MAD-S 1.6, learned from r²SCAN without spin), with D3(BJ) added, relaxed and ranked. The molecules could change their sites, and evenly spaced starts were tried too. The best were also annealed from 450 K with a second learned potential. At each listed coverage DFT took a few steps from the best few of each search, and relaxed the lowest. A lower packing may exist.", "lower_forms": "In r²SCAN+rVV10, the search for a precursor's reactions on this layer found the cell with 8 molecules 0.10 eV lower and the layer with a hole 0.35 eV lower. In r²SCAN+rVV10, the search for a molecule's loss from this layer found the cell with 9 molecules 0.20 eV lower. DFT relaxed each such form, in which molecules or protons have moved. The energies below are the lowest forms', but the structures, their other properties and the run times are the first search's. RPBE wasn't run on all those forms, so some energies lack it."}, "known_errors": ["This method's transition states missed our check against measurements: r²SCAN+rVV10 put 18 of 19, mostly of small molecules on silicon and metals, lower against the gas than experiments do, and was off by 0.38 eV on average (76% of their mean size, or 3.7 decades in a rate at 250 °C), and rev-vdW-DF2 by 0.30 eV (59%). A second check judged r²SCAN+rVV10's mean errors by pass marks that we fixed beforehand. Its measurements are mostly of small molecules, and its desorptions mostly of weakly bound ones, near 200 K. The 55 free-energy barriers to desorption from metals were 22% off, mostly too high, which passes, but is no better than guessing one value for all (rev-vdW-DF2 was 30% off, mostly too low, and misses). Without Au and Ag r²SCAN+rVV10's error is 32%, which would miss. The 31 on bare oxides and graphite were 18% off, which passes (rev-vdW-DF2 was 29% off, and misses). The 20 prefactors of desorption were 1.5 decades off, mostly too high, which only just passes, but is no better than guessing one value for all. The 16 free-energy barriers to a first reaction on metals were 26% off, mostly too low, which misses (rev-vdW-DF2 was 26% off, mostly too low, and misses). The 14 free-energy barriers to a layer's decomposition on metals were 51% off, mostly too high, which misses, and is no better than guessing one value for all (rev-vdW-DF2 was 50% off, and misses). The worst was four times too high, in a perfect layer that left its fragments no free site, and 3 more layers gave no value. The 10 chances that a precursor reacts at a collision were 4.2 decades off, too high in 8, which misses, and is no better than guessing one value for all (rev-vdW-DF2 was 4.0 decades off, too high in 8, and misses). About half of those references are our estimates from the dose that saturates a face, whereas the calculation is for its best site. The 12 chances that H₂ or CH₄ reacts at a collision with a metal were 1.6 decades off, too high in 12, which passes (rev-vdW-DF2 was 1.0 decades off, too high in 10, and passes). The 43 full layers' densities were 27% off, which misses. On metals the outcome was right for 42 of 43 molecules that react on heating, and 18 of 27 that leave whole, which misses. Another 5 of its slowest cases hadn't ended. No rate was checked for a precursor of Mo, Ru or Hf, on a native oxide, or for any precursor on a layer.", "Of 30 random early layers that were searched again, twice as hard and from another seed, 28 (nine on conductors) were compared in r²SCAN+rVV10, as the other two had since been given another form. The full layer's count changed in 10 (36%), by one molecule in seven and by two in three, so its density is rough. At the same coverage the mean energy of adding moved by 0.05 eV on average (4% of its mean size), either way. The first molecule's moved by over 0.1 eV in five, and by 0.69 eV (32%) at most.", "Every molecule takes one form, that of the first on the clean face, and counts only if it lies about as close to the face as that. Later reactions, such as further bonds to the face or cross-links, are left out, as are the barriers to adding each molecule. The cell holds a whole number of molecules, so the density comes in steps of 0.60 per nm². A real layer has disorder and gaps that so small a cell can't show.", "Energies are electronic ones, extrapolated to no smearing, with no zero-point, thermal or entropy terms and no spin–orbit coupling. They hold for this slab and coverage, and the slab's size wasn't varied for this case.", "These are calculated steps on ideal slabs, and no forecast of whether or where a film grows, even where the methods agree. A rule that we built on such steps called 22 of 50 published cases of selective deposition rightly (44%), where always saying “no selectivity” gets 25."], "coverages": {"about": "An energy of adding is the equation's, for each molecule that was added since the row before, and is negative where that is favourable. Heights are those of each molecule's top atom above the clean face's four highest heavy atoms. The hidden share and the widest opening (a circle's diameter) are of the molecules' van der Waals spheres, seen from straight above. The spacing is the mean distance to the nearest molecule's foot. Charges are Bader's, for each molecule's largest fragment. All but the energies are r²SCAN+rVV10's.", "in_order": [{"molecules": 0, "per_nm2": 0.0, "dipole_e_Å": 0.0, "work_function_eV": 5.81}, {"molecules": 1, "per_nm2": 0.6, "energy_of_adding_eV": {"r²SCAN+rVV10": -1.48, "rev-vdW-DF2": -1.18, "optB88-vdW": -1.22, "RPBE": -0.04}, "bonds_to_the_face": {"C–Pt": {"for_each_molecule": 1.0, "mean_Å": 1.95}, "O–Pt": {"for_each_molecule": 1.0, "mean_Å": 2.19}}, "heights_Å": [4.3], "spacing_Å": 13.9, "hidden_share": 0.17, "widest_opening_Å": 10.3, "charge_e": -0.02, "dipole_e_Å": 0.52, "work_function_eV": 5.25}, {"molecules": 2, "per_nm2": 1.2, "bonds_to_the_face": {"C–Pt": {"for_each_molecule": 1.0, "mean_Å": 1.97}, "O–Pt": {"for_each_molecule": 0.5, "mean_Å": 2.2}}, "heights_Å": [4.4, 4.7], "spacing_Å": 4.8, "hidden_share": 0.34, "widest_opening_Å": 6.9, "charge_e": 0.0, "dipole_e_Å": 0.76, "work_function_eV": 4.99}, {"molecules": 3, "per_nm2": 1.8, "bonds_to_the_face": {"C–Pt": {"for_each_molecule": 1.0, "mean_Å": 1.96}, "O–Pt": {"for_each_molecule": 0.7, "mean_Å": 2.21}}, "heights_Å": [4.4, 4.7, 5.0], "spacing_Å": 5.4, "hidden_share": 0.49, "widest_opening_Å": 5.8, "charge_e": -0.03, "dipole_e_Å": 1.07, "work_function_eV": 4.65}, {"molecules": 4, "per_nm2": 2.4, "bonds_to_the_face": {"C–Pt": {"for_each_molecule": 1.0, "mean_Å": 1.97}, "O–Pt": {"for_each_molecule": 0.5, "mean_Å": 2.22}}, "heights_Å": [4.4, 4.4, 4.7, 4.9], "spacing_Å": 5.5, "hidden_share": 0.66, "widest_opening_Å": 3.9, "charge_e": -0.03, "dipole_e_Å": 1.24, "work_function_eV": 4.48}, {"molecules": 6, "per_nm2": 3.6, "bonds_to_the_face": {"C–Pt": {"for_each_molecule": 1.0, "mean_Å": 1.97}, "O–Pt": {"for_each_molecule": 0.3, "mean_Å": 2.25}}, "heights_Å": [4.4, 4.6, 4.7, 5.4, 6.3, 6.3], "spacing_Å": 4.4, "hidden_share": 0.89, "widest_opening_Å": 2.2, "charge_e": -0.04, "dipole_e_Å": 1.34, "work_function_eV": 4.37}, {"molecules": 7, "per_nm2": 4.2, "bonds_to_the_face": {"C–Pt": {"for_each_molecule": 1.0, "mean_Å": 1.99}}, "heights_Å": [5.4, 5.9, 6.0, 6.0, 6.1, 6.3, 6.4], "spacing_Å": 4.8, "hidden_share": 0.93, "widest_opening_Å": 2.1, "charge_e": 0.0, "dipole_e_Å": 1.15, "work_function_eV": 4.57}, {"molecules": 8, "per_nm2": 4.8, "bonds_to_the_face": {"C–Pt": {"for_each_molecule": 1.0, "mean_Å": 1.97}, "O–Pt": {"for_each_molecule": 0.4, "mean_Å": 2.27}}, "heights_Å": [5.6, 5.9, 6.2, 6.3, 6.3, 6.3, 6.6, 6.6], "spacing_Å": 3.7, "hidden_share": 0.97, "widest_opening_Å": 0.8, "charge_e": -0.05, "dipole_e_Å": 1.51, "work_function_eV": 4.19}, {"molecules": 9, "per_nm2": 5.4, "is": "the full layer", "bonds_to_the_face": {"C–Pt": {"for_each_molecule": 1.0, "mean_Å": 1.96}, "O–Pt": {"for_each_molecule": 0.4, "mean_Å": 2.26}}, "heights_Å": [6.0, 6.1, 6.2, 6.3, 6.4, 6.5, 6.5, 6.5, 6.6], "spacing_Å": 3.6, "hidden_share": 0.99, "widest_opening_Å": 0.4, "charge_e": -0.07, "dipole_e_Å": 1.63, "work_function_eV": 4.07}, {"molecules": 10, "per_nm2": 6.0, "is": "one more than the full layer", "energy_of_adding": "In r²SCAN+rVV10 it's -0.29 eV between the first search's packings, and -0.10 between the lowest forms found. What lowered one of the two cells may lower the other too, so it probably lies between those.", "bonds_to_the_face": {"C–Pt": {"for_each_molecule": 1.0, "mean_Å": 1.96}, "O–Pt": {"for_each_molecule": 0.6, "mean_Å": 2.27}}, "heights_Å": [6.3, 6.3, 6.4, 6.4, 6.4, 6.4, 6.4, 6.5, 6.6, 6.6], "spacing_Å": 3.4, "hidden_share": 1.0, "widest_opening_Å": 0.2, "charge_e": -0.11, "dipole_e_Å": 1.93, "work_function_eV": 3.74}]}, "full_layer": {"criterion": "By our own criterion the layer is full once further molecules would each gain over 0.9 eV less than the first, on average. That is, roughly and within bounds of our own, how much more weakly a molecule could bind and still be taken up and stay at 200 °C.", "molecules": 9, "per_nm2": 5.4, "count_by_each_method_among_the_listed_coverages": {"r²SCAN+rVV10": 9, "rev-vdW-DF2": 9, "optB88-vdW": 9}}, "values": [{"quantity": "the energy of adding the first molecule", "eV": {"r²SCAN+rVV10": -1.48, "rev-vdW-DF2": -1.18, "optB88-vdW": -1.22, "RPBE": -0.04}, "agreement": "The slab's 3 methods with dispersion agree on the sign, and span 0.30 eV, or 20% of r²SCAN+rVV10's value. RPBE, without dispersion, has the same sign as r²SCAN+rVV10."}, {"quantity": "the mean energy of adding a molecule, up to the full layer", "eV": {"r²SCAN+rVV10": -1.3, "rev-vdW-DF2": -1.06, "optB88-vdW": -1.18, "RPBE": 0.18}, "agreement": "The slab's 3 methods with dispersion agree on the sign, and span 0.24 eV, or 18% of r²SCAN+rVV10's value. RPBE, without dispersion, has the opposite sign to r²SCAN+rVV10."}], "notes": ["On a 3×3 mesh of k-points, r²SCAN+rVV10 moves the first molecule's energy by +0.05 eV (3%).", "On a 3×3 mesh of k-points, r²SCAN+rVV10 moves the full layer's mean energy by +0.00 eV (0%)."], "structure": {"about": "The full layer as r²SCAN+rVV10 relaxed it, in Å, without the hydrogens on carbon. The vacuum lies along +z.", "cell_in_the_plane": [[13.88, 0.0], [-6.94, 12.02]], "molecules": ["C -5.76 12.71 18.27; C -4.81 12.24 17.18; C -5.56 11.78 15.94; C -4.68 11.45 14.77; O -3.46 11.32 14.93", "C 0.64 9.65 18.27; C -0.23 9.82 17.03; C 0.52 10.09 15.72; C 1.15 8.85 15.09; O 1.44 7.90 15.78", "C 3.53 4.98 17.93; C 4.83 5.39 17.24; C 4.66 5.46 15.73; C 5.80 6.16 15.01; O 6.76 6.59 15.61", "C 5.33 1.54 18.47; C 6.24 1.65 17.27; C 5.49 1.50 15.95; C 6.37 1.57 14.74; O 7.60 1.53 14.89", "C -4.79 8.65 18.30; C -3.72 8.62 17.22; C -4.32 8.34 15.85; C -3.37 8.55 14.70; O -2.15 8.62 14.90", "C 3.09 13.22 18.31; C 4.22 13.42 17.31; C 3.74 13.25 15.88; C 4.81 13.55 14.86; O 5.96 13.75 15.18", "C 8.40 4.93 18.32; C 9.55 4.82 17.33; C 9.08 4.46 15.92; C 10.22 4.32 14.95; O 11.37 4.36 15.32", "C 5.33 10.06 18.06; C 4.09 9.59 17.32; C 4.41 8.76 16.07; C 4.72 9.54 14.83; O 5.30 10.63 14.92", "C -0.57 5.55 17.79; C 0.13 4.39 17.09; C 0.64 4.84 15.73; C 1.44 3.81 14.97; O 2.06 2.93 15.50"], "atoms_of_the_face_that_they_are_bonded_to": "Pt 1.48 4.03 12.99; Pt 5.63 6.39 13.05; Pt -2.65 11.28 12.79; Pt 5.66 1.66 12.94; Pt -1.28 8.83 12.78; Pt 8.47 1.66 12.86; Pt 9.82 4.05 13.03; Pt 1.46 8.83 13.13; Pt 11.23 1.59 12.96; Pt 4.28 8.86 13.05; Pt 5.72 11.21 12.82; Pt -5.40 11.24 12.97; Pt -4.05 8.75 12.89"}, "run_times": ["search for a layer's packing with the learned potential PET-MAD and D3(BJ), 11 runs (112 to 232 atoms): 447 to 1,374 s each on 32 vCPUs (AMD EPYC, Intel Xeon).", "r²SCAN+rVV10 relaxation, with the learned potential PET-MAD choosing the steps, 3 runs (100 to 196 atoms): 83 to 706 s each on 16 vCPUs (AMD EPYC, Intel Xeon).", "r²SCAN+rVV10 single point, with a search for lower electronic states, 13 runs (100 to 232 atoms): 1,674 to 6,042 s each on 16 vCPUs (AMD EPYC, Intel Xeon).", "anneals by molecular dynamics, and relaxations with a learned potential, and not DFT, 10 runs (112 to 232 atoms): 113 to 174 s each on one shared H100.", "r²SCAN+rVV10 start of a relaxation, with the learned potential PET-MAD choosing the steps, 50 runs (112 to 232 atoms): 312 to 2,039 s each on 16 vCPUs (AMD EPYC, Intel Xeon).", "r²SCAN+rVV10 relaxation of a molecule in the DFT code, with the learned potential PET-MAD choosing the steps, 2 runs (2 to 13 atoms): 21 to 24 s each on 8 vCPUs (AMD EPYC).", "r²SCAN+rVV10 single point of a molecule in the DFT code, with a search for lower electronic states, 2 runs (2 to 13 atoms): 23 to 29 s each on 8 vCPUs (AMD EPYC).", "search for a layer's weakest molecule with the learned potential PET-MAD and D3(BJ) (208 atoms): 156 s on 16 vCPUs (AMD EPYC).", "rev-vdW-DF2 single point, with a search for lower electronic states, 11 runs (100 to 220 atoms): 723 to 3,382 s each on 16 vCPUs (AMD EPYC, Intel Xeon).", "optB88-vdW single point, with a search for lower electronic states, 11 runs (100 to 220 atoms): 935 to 4,716 s each on 16 vCPUs (AMD EPYC, Intel Xeon).", "RPBE single point, with a search for lower electronic states, 11 runs (100 to 220 atoms): 613 to 3,979 s each on 16 vCPUs (AMD EPYC, Intel Xeon).", "rev-vdW-DF2 single point of a molecule in the DFT code, with a search for lower electronic states, 2 runs (2 to 13 atoms): 18 to 36 s each on 8 vCPUs (AMD EPYC, Intel Xeon).", "optB88-vdW single point of a molecule in the DFT code, with a search for lower electronic states, 2 runs (2 to 13 atoms): 18 to 21 s each on 8 vCPUs (AMD EPYC).", "RPBE single point of a molecule in the DFT code, with a search for lower electronic states, 2 runs (2 to 13 atoms): 11 s each on 8 vCPUs (AMD EPYC).", "r²SCAN+rVV10 single point, with a search for lower electronic states, 3 runs (100 to 208 atoms): 1,711 to 2,638 s each on 32 vCPUs (AMD EPYC)."]}